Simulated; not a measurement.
{"formula": "Fe2CoSi", "space_group": "F-43m", "property": "relaxed structure and ground state", "method": {"name": "RPBE", "program": "dft", "in_general": "The crystal is relaxed with density functional theory in a plane-wave PAW code, using RPBE, a GGA functional, with spin. DFT starts from a learned potential's guess (PET-MAD or PET-OMat) where that lies near the starting structure, and from the starting structure too where the guess goes far. A few collinear magnetic orders are tried wherever a moment survives, and the relaxation keeps the starting symmetry unless such an order lowers it. All this is at 0 K, for perfectly ordered crystals, without zero-point energy, spin–orbit coupling, a Hubbard U or long-range dispersion forces."}, "structure": {"cell": {"a": 5.647}, "sites": [["Fe", "4a", 0, 0, 0], ["Fe", "4c", 0.25, 0.25, 0.25], ["Co", "4b", 0.5, 0.5, 0.5], ["Si", "4d", 0.75, 0.75, 0.75]], "relaxed_in": "RPBE", "starting_structure": "a calculated one from the Materials Project", "before_relaxation": {"space_group": "F-43m", "cell": {"a": 5.559}, "sites": [["Fe", "4a", 0, 0, 0], ["Fe", "4c", 0.25, 0.25, 0.25], ["Co", "4b", 0.5, 0.5, 0.5], ["Si", "4d", 0.75, 0.75, 0.75]]}}, "values": {"volume_Å3_per_atom": 11.25, "density_g_per_cm3": 7.33, "formation_energy_eV_per_atom": -0.338, "band_gap_eV": 0.0, "magnetic_order": "ferromagnetic", "net_spin_moment_μB_per_formula_unit": 5.01, "largest_atomic_spin_moment_μB": 2.69}, "notes_on_the_results": {"notes": ["Relaxed Fe₂CoSi: space group F-43m, 4 atoms in the primitive cell, 11.25 Å³ per atom, 7.33 g/cm³", "Neighbours: Fe1 has 4 Fe at 2.45 Å, 4 Si at 2.45 Å and 6 Co at 2.82 Å. Fe2 has 4 Fe at 2.45 Å, 4 Co at 2.45 Å and 6 Si at 2.82 Å. Co has 10 Fe (4 at 2.45 and 6 at 2.82 Å) and 4 Si at 2.45 Å. Si has 10 Fe (4 at 2.45 and 6 at 2.82 Å) and 4 Co at 2.45 Å. The shortest Co–Co distance is 3.99 Å and Si–Si 3.99 Å.", "Formation energy: −0.338 eV per atom, from ferromagnetic bcc Fe (space group Im-3m), ferromagnetic hcp Co (space group P6_3/mmc) and Si (space group Fd-3m).", "Magnetism: ferromagnetic, with a net moment of 5.01 μB per formula unit (μ₀M = 1.297 T). The moments within atomic spheres, whose radii are about 0.4 of each atom's shortest bond and so grow with it, are Fe1 1.42, Fe2 2.69, Co 1.07, Si −0.05 μB.", "This is the lowest state found from 17 collinear starts. On the structure relaxed from parallel spins, rougher runs with fewer k-points give the states these energies in meV per Fe or Co atom, by the share of pairs that are opposed: parallel, 0; 1/4 of Fe1–Fe2 at 2.45 Å and 1/3 of Co–Fe1 at 2.82 Å, +101; 1/4 of Fe1–Fe2 at 2.45 Å and half of Co–Fe1 at 2.82 Å (0.8 μB on Co), +120. With each relaxed and with the full k-points, the best other state of short period lies 118 meV per Fe or Co atom higher. An order that turns over less often, as with two layers up and two down, or unevenly, as with one spin in four, lies closer to parallel spins, at +101 meV per Fe or Co atom in the rougher runs, but isn't counted as the best other state. The list leaves out further states, from +154 up.", "Band gap (RPBE): none, so it is a metal. The density of states at the Fermi level, averaged over about 0.1 eV, is 0.38 per eV per atom. Its spin polarisation is 63%, in favour of the majority spin."]}, "run_times": {"this_calculation": ["The learned potential PET-OMat, first guess at the structure, which DFT may not use (4 atoms): 11 s on 4 vCPUs (AMD EPYC).", "RPBE single point, 11 runs: from 3 s (4 atoms, 9×9×9 k-mesh, light settings) to 32 s (8 atoms, 512 k-points, spin-polarised, light settings) on 4 vCPUs (AMD EPYC), summing to 1.8 min.", "RPBE relaxation, 2 runs (4 atoms, spin-polarised): 10 s (1,024 k-points, 5 steps) and 18 s (17×17×17 k-mesh, 4 steps) on 4 vCPUs (AMD EPYC).", "RPBE relaxation (8 atoms, 500 k-points, spin-polarised, 5 steps): 6 s on 16 vCPUs (AMD EPYC).", "RPBE single point, 9 runs (spin-polarised, light settings): from 4 s (4 atoms, 9×9×9 k-mesh) to 3.9 min (8 atoms, 512 k-points) on 4 vCPUs (AMD EPYC), summing to 9.8 min.", "RPBE single point (16 atoms, 256 k-points, spin-polarised, light settings): 33 s on 16 vCPUs (AMD EPYC).", "RPBE single point with band energies (4 atoms, 17×17×17 k-mesh, bands at 177 k-points, spin-polarised): 33 s on 4 vCPUs (AMD EPYC).", "Together these used 62 vCPU-minutes."]}}